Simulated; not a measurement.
{"formula": "Ce2AgBr8", "space_group": "C2/m", "property": "orbital make-up of the electronic states", "method": {"name": "r²SCAN+rVV10, with Löwdin's projections of the states", "program": "our DFT code", "known_error": "In our tests on 61 crystals, our DFT code and VASP agreed within 0.05 eV on a centre and 1 point on a share nine times in ten, but another choice of orbitals often changes a share by 10 to 60% of itself, and typically moves a centre by 0.1 eV, or by 0.3 for an early metal's d and 0.7 for a metal's p."}, "notes": ["Our DFT code projects the states on free atoms' orbitals, made orthogonal by Löwdin's method, and our own script averages over energy, so counts and shares are approximate.", "A shell's centre is the mean energy of the middle 80% of its filled states, over all its element's atoms, and its marks are the means around their 10% and 90% points. Its count includes its share of the bonds, so a formally empty shell has one too.", "Energies are from the Fermi level, and states are counted down to −12 eV, or −17 for Ce 5d and Br 4p. A shell may have gaps between its marks, so its centre is a mean and needn't be a level. Weight in a distant band can pull a mark far out, and the centre too.", "Densities of states are of both spins, and are converged to about 5%, except beside narrow peaks and in dips. Those at the Fermi level are averaged over about 0.1 eV, so beside a steep edge they take in its tail.", "Most metals' empty p shells aren't projected on, so their neighbours' counts and shares take in part of that weight.", "The d shell of Ce is wide enough to take in part of the neighbours' states, so its weight in the filled states and at the Fermi level can be too high.", "These states are calculated without spin–orbit coupling, which would split Br 4p and Ce 4f.", "The remaining notes are on the crystal's structure and ground state.", "r²SCAN leaves the 4f electron of trivalent Ce at the Fermi level, which can make an insulator a metal. A partly filled 4f shell has several states in r²SCAN, and a calculation can end in one that is up to 0.1 eV per atom above the lowest.", "Without a U, r²SCAN+rVV10 can turn an insulating oxide or halide with moments into a metal.", "r²SCAN+rVV10 can give a metal moments that are too large, or that the real one lacks, and can choose the wrong order."], "caution": "The crystal's structure or ground state is in some doubt; see the notes after the results.", "values": {"filled_shells": {"Ag 4d": {"electrons_per_atom": 9.8, "centre_eV": -3.04, "lower_mark_eV": -4.3, "upper_mark_eV": -1.4}, "Ce 5d": {"electrons_per_atom": 1.7, "centre_eV": null, "lower_mark_eV": null, "upper_mark_eV": -1.9}, "Ce 4f": {"electrons_per_atom": 1.1, "centre_eV": -0.51, "lower_mark_eV": -2.5, "upper_mark_eV": 0.0}, "Br 4p": {"electrons_per_atom": 5.3, "centre_eV": -2.58, "lower_mark_eV": -4.1, "upper_mark_eV": -1.2}}, "states_at_the_fermi_level_per_eV_per_atom": 0.91, "mean_states_per_eV_per_atom_in_ranges_from_the_fermi_level": {"−1.5 to 0 eV": 0.57, "−0.3 to 0 eV": 0.73, "0 to 0.3 eV": 0.3, "0 to 1.5 eV": 0.64}, "shares_at_the_fermi_level_percent": {"Ce 4f": 75, "Br 4p": 18, "Ag 4d": 6, "Ce 5d": 1}, "states_at_the_fermi_level_per_eV_per_atom_of_its_element": {"Ag 4d": 0.63, "Ce 5d": 0.035, "Ce 4f": 3.72, "Br 4p": 0.22}}, "structure": {"cell": {"a": 19.344, "b": 4.111, "c": 8.221, "beta": 87.75}, "sites": [["Ag", "2a", 0, 0, 0], ["Ce", "4i", 0.3342, 0, 0.6971], ["Br", "4i", 0.0946, 0, 0.4908], ["Br", "4i", 0.159, 0, 0.0376], ["Br", "4i", 0.2798, 0, 0.3334], ["Br", "4i", 0.4885, 0, 0.7901]], "relaxed_in": "r²SCAN+rVV10", "starting_structure": "a calculated one from the Alexandria database"}, "ground_state": {"method": "r²SCAN+rVV10", "program": "our DFT code", "energy_above_hull_meV_per_atom": 17, "magnetic_order": "ferromagnetic", "kind_of_order_is_decided_in_this_method": false}, "notes_on_the_results": {"notes": ["Part of Ce 5d lies far down, among the s bands, which pull its lower mark down to −13.8 eV, and can pull its centre too, which comes out at −4.09 eV, so neither is given as a value.", "Within 1.5 eV of the Fermi level the density of states, per eV and atom and averaged over about 0.1 eV, is highest (3.85) at the upper end of that range. Unaveraged, it is under 0.002, as in a gap or a very light band, from about +0.18 to +0.78 eV.", "The remaining notes are on the crystal's structure and ground state.", "The magnetic order is undecided, since the lowest states are too close to rank with confidence.", "The ground state's Fermi level lies about 0.2 eV below a gap of about 0.6 eV, with 1 hole between them for every 11 atoms."]}, "run_times": {"this_property": ["Our DFT code, r²SCAN+rVV10 single point with density of states (11 atoms, 405 k-points, 2,048-point k-mesh for the density of states, spin-polarised): 15 min on 16 vCPUs (Intel Xeon)."]}}